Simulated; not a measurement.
{"formula": "BaSi(BO3)2", "space_group": "R-3", "property": "effective masses", "method": {"name": "r²SCAN without spin–orbit coupling or phonons, as the bare bands' conductivity masses, averaged over each edge's carriers at 300 K", "program": "The DFT code and BoltzTraP2 26.3.1", "known_error": "We have no test on bands as narrow as its holes', whose masses depend strongly on the functional, and whose real carriers often hop as small polarons, while in our tests the electrons' masses of 12 semiconductors were 8% off HSE06's."}, "notes": ["A carrier's mass is the harmonic mean over directions.", "The distance to the next band is the least at one k-point, among the states within 0.1 eV of the edge.", "Coordinates of k are in the reciprocal axes of the conventional cell.", "The remaining notes are on the crystal's structure and ground state.", "The gap in r²SCAN is typically 20 to 30% too narrow, by our tests."], "structure": {"cell": {"a": 4.76, "c": 16.853}, "sites": [["Ba", "3a", 0, 0, 0], ["Si", "3b", 0, 0, 0.5], ["B", "6c", 0, 0, 0.2232], ["O", "18f", 0.0097, 0.4391, 0.8953]], "relaxed_in": "r²SCAN", "starting_structure": "a calculated one from the Open Quantum Materials Database"}, "values": {"electron_mass_mₑ": 1.2, "electron_masses_by_direction_mₑ": {"in the ab plane": 1.3, "along c": 0.95}, "electron_density_of_states_mass_mₑ": 1.8, "effective_density_of_conduction_states_at_300_K_per_cm3": 6.2e+19, "conduction_bottom_at": "near k = (0, 0, 1.01)", "distance_to_the_next_conduction_band_eV": 0.15, "hole_mass_mₑ": 3.6, "hole_masses_by_direction_mₑ": {"in the ab plane": 3.9, "along c": 3.2}, "hole_density_of_states_mass_mₑ": 4.4, "effective_density_of_valence_states_at_300_K_per_cm3": 2.3e+20, "valence_top_at": "zone-boundary point k = (0, 0, 1.5)", "distance_to_the_next_valence_band_eV": 0.34}, "ground_state": {"method": "r²SCAN", "program": "dft", "energy_above_hull_meV_per_atom": 102, "magnetic_order": "none"}, "run_times": {"this_property": ["r²SCAN single point with band energies (10 atoms, 81 k-points, bands at 114 k-points): 10 s on 4 vCPUs (AMD EPYC).", "r²SCAN single point with band energies, 4 runs (10 atoms, 81 k-points): from 6 s (bands at 289 k-points) to 9 s (bands at 320 k-points) on 16 vCPUs (AMD EPYC), summing to 29 s.", "BoltzTraP2, band interpolation and Boltzmann transport (10 atoms, 4 bands, 583 irreducible k-points): 9 s on 4 vCPUs (AMD EPYC).", "Together these used 9.0 vCPU-minutes."]}}